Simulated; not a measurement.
{"formula": "Ni5Pt2Cu2", "space_group": "C2/m", "property": "relaxed structure and formation energy", "method": {"name": "r²SCAN", "program": "dft", "known_error": "On magnetic metals in our tests, it missed measured formation enthalpies by 0.08 eV per atom and volumes by 2% on average. Its competing phases and elements may have used any of our builds. Put on one zero, their energies agreed within 0.13 meV per atom in nine of ten, but about one magnetic run in fifty ended in another state."}, "notes": ["A learned potential took the relaxation's first steps, and DFT finished it. No distortion of lower symmetry was looked for, except any that an order of spins or orbitals brings, so the crystal may be unstable against one.", "The values with spin–orbit coupling rest on a further run, with no atom moved and the spins started along c. All the others leave it out.", "The hull is built from a list of measured and predicted phases of these elements, in the same method. Most of those were relaxed by a learned potential and then loosely by DFT, which in a few left the potential's cell as it was.", "In our tests the cohesive energies of 22 transition metals missed by 0.4 eV per atom on average, and a compound carries its elements' errors in proportion.", "The states at the Fermi level are averaged over about 0.1 eV.", "A label such as Ni1 counts that element's sites, in the structure's order.", "The formation energy is relative to ferromagnetic fcc Ni, fcc Pt and fcc Cu.", "Our list of phases has no other structure of this formula, so none was compared.", "r²SCAN can give a metal moments that are too large, or that the real one lacks, and can choose the wrong order."], "structure": {"cell": {"a": 10.873, "b": 3.606, "c": 5.782, "beta": 108.76}, "sites": [["Ni", "2a", 0, 0, 0], ["Ni", "4i", 0.2233, 0, 0.3246], ["Ni", "4i", 0.3287, 0, 1.0002], ["Pt", "4i", 0.4414, 0, 0.6744], ["Cu", "4i", 0.1164, 0, 0.6749]], "relaxed_in": "r²SCAN", "before_relaxation": {"source": "a calculated one from the Alexandria database", "space_group": "C2/m", "cell": {"a": 10.993, "b": 3.651, "c": 5.819, "beta": 108.75}, "sites": [["Ni", "2a", 0, 0, 0], ["Ni", "4i", 0.2236, 0, 0.3271], ["Ni", "4i", 0.3286, 0, 0.9996], ["Pt", "4i", 0.4419, 0, 0.6753], ["Cu", "4i", 0.116, 0, 0.6742]]}}, "values": {"formation_energy_eV_per_atom": -0.048, "energy_above_hull_meV_per_atom": 52, "cohesive_energy_eV_per_atom": 4.76, "band_gap_eV": 0.0, "states_at_fermi_level_per_eV_per_atom": 0.95, "unenhanced_sommerfeld_coefficient_mJ_per_K2_per_mol_of_atoms": 2.24, "density_g_per_cm3": 12.54, "volume_Å3_per_atom": 11.92, "magnetic_order": "ferromagnetic", "kind_of_order_is_decided_in_this_method": true, "net_moment_μB_per_formula_unit": 4.28, "formation_energy_with_spin_orbit_eV_per_atom": -0.045, "band_gap_with_spin_orbit_eV": 0.0, "states_at_fermi_level_with_spin_orbit_per_eV_per_atom": 0.94, "dimensions_of_bonding": 3, "is_polar": false, "nearest_neighbours_Å": {"Ni–Cu": 2.46, "Ni–Ni": 2.49, "Ni–Pt": 2.54}, "neighbours": {"Ni1": "4 Pt at 2.54 Å, 6 Ni (2 at 2.55 and 4 at 2.59 Å) and 2 Cu at 2.58 Å [cuboctahedron]", "Ni2": "6 Ni at 2.49 to 2.64 Å, 3 Cu (2 at 2.51 and 1 at 2.64 Å) and 3 Pt (2 at 2.54 and 1 at 2.57 Å) [cuboctahedron]", "Ni3": "3 Cu (1 at 2.46 and 2 at 2.53 Å), 7 Ni (3 at 2.49, 2 at 2.53 and 2 at 2.59 Å) and 2 Pt at 2.56 and 2.60 Å [cuboctahedron]", "Pt": "7 Ni at 2.54 to 2.60 Å, 4 Cu (2 at 2.62 and 2 at 2.63 Å) and 1 Pt at 2.71 Å [cuboctahedron]", "Cu": "7 Ni at 2.46 to 2.64 Å, 4 Pt (2 at 2.62 and 2 at 2.63 Å) and 1 Cu at 2.68 Å [cuboctahedron]"}, "lowest_mixture_of_other_formulas": [{"formula": "Ni3Pt", "space_group": "Pm-3m", "share_of_atoms": 0.593, "formation_energy_eV_per_atom": -0.09, "structure_is_from": "the Materials Project"}, {"formula": "PtCu3", "space_group": "Pm-3m", "share_of_atoms": 0.296, "formation_energy_eV_per_atom": -0.158, "structure_is_from": "the Materials Project"}, {"formula": "Ni", "share_of_atoms": 0.111}], "energy_above_that_mixture_meV_per_atom": 52}, "run_times": {"relaxation_and_ground_state": ["The learned potential PET-OMat, first guess at the structure, which DFT may not use (9 atoms): 6 s on 4 vCPUs (AMD EPYC).", "r²SCAN single point, 2 runs (9 atoms): 14 s (100 k-points, spin-polarised) and 17 s (432 k-points, light settings) on 4 vCPUs (AMD EPYC).", "r²SCAN single point, 28 runs (spin-polarised): from 11 s (9 atoms, 512 k-points, light settings) to 1.9 min (36 atoms, 108 k-points, light settings) on 16 vCPUs (AMD EPYC), summing to 18 min.", "r²SCAN relaxation, 4 runs (spin-polarised): from 19 s (9 atoms, 360 k-points, 5 steps) to 68 s (18 atoms, 540 k-points, 4 steps) on 16 vCPUs (AMD EPYC), summing to 3.0 min.", "r²SCAN single point, 2 runs (18 atoms, 216 k-points, spin-polarised, light settings): 85 s to 5.8 min each on 32 vCPUs (AMD EPYC).", "r²SCAN single point (18 atoms, 270 k-points, spin-polarised, light settings): 72 s on 16 vCPUs (AMD EPYC).", "r²SCAN single point, with its SCF unconverged (18 atoms, 216 k-points, spin-polarised, light settings): 3.2 min on 16 vCPUs (AMD EPYC).", "r²SCAN single point with band energies, 2 runs (9 atoms, 972 k-points, bands at 293 k-points, spin-polarised): 36 to 37 s each on 16 vCPUs (AMD EPYC).", "r²SCAN single point with density of states (9 atoms, 225 k-points, 1,800-point k-mesh for the density of states, spin-polarised): 28 s on 16 vCPUs (AMD EPYC).", "r²SCAN+SOC single point with density of states (9 atoms, 225 k-points, 1,800-point k-mesh for the density of states): 87 s on 16 vCPUs (AMD EPYC).", "Together these used 12 vCPU-hours."]}}